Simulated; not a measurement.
{"formula": "Zr5Al3", "space_group": "I4/mcm", "property": "electric field gradients and quadrupole couplings", "method": {"name": "r²SCAN", "program": "dft", "known_error": "In our tests on 74 crystals, none a known magnet or with a U, 83 quadrupole couplings lay typically 10% from the measured ones, but small ones can be far off, and in four salts with nearly degenerate d orbitals Fe's Mössbauer splittings were mostly 1.6 to 3 times too large."}, "notes": ["The gradients are for atoms at rest. Vzz is the tensor's principal value of largest size. A coupling is the size of eQVzz/h, for the isotope's tabulated quadrupole moment Q (Stone, IAEA, INDC(NDS)-0833, 2021). A site's number counts its element's sites in the structure's order.", "The gradients are those of the magnetic state, whose order, uneven filling of the orbitals or slight distortion can give a site a gradient or an asymmetry that the structure's symmetry forbids. Where it makes a site's atoms differ, the largest is given. An NQR line leaves out the hyperfine field of that order, which would split it.", "The remaining notes are on the crystal's structure and ground state.", "r²SCAN can give a metal moments that are too large, or that the real one lacks, and can choose the wrong order."], "caution": "Some of these results are doubtful; see the notes after them.", "values": {"sites": {"Zr1": {"Vzz_1e21_V_per_m2": 21.5, "asymmetry": 0.0, "isotope": "91Zr", "quadrupole_coupling_size_MHz": 91.4, "highest_NQR_line_MHz": 27.4}, "Zr2": {"Vzz_1e21_V_per_m2": -2.27, "asymmetry": 0.16, "isotope": "91Zr", "quadrupole_coupling_size_MHz": 9.65, "highest_NQR_line_MHz": 2.88}, "Al1": {"Vzz_1e21_V_per_m2": 1.04, "asymmetry": 0.0, "Vzz_axis": "along c (towards a neighbouring Al)", "isotope": "27Al", "quadrupole_coupling_size_MHz": 3.69, "highest_NQR_line_MHz": 1.11}, "Al2": {"Vzz_1e21_V_per_m2": 0.78, "asymmetry": 0.15, "Vzz_axis": "along c", "isotope": "27Al", "quadrupole_coupling_size_MHz": 2.77, "highest_NQR_line_MHz": 0.828}}}, "structure": {"cell": {"a": 11.116, "c": 5.368}, "sites": [["Zr", "4b", 0, 0.5, 0.25], ["Zr", "16k", 0.0783, 0.2193, 0], ["Al", "4a", 0, 0, 0.25], ["Al", "8h", 0.1636, 0.6636, 0]], "relaxed_in": "r²SCAN", "starting_structure": "a calculated one from the Materials Project"}, "ground_state": {"method": "r²SCAN", "program": "dft", "energy_above_hull_meV_per_atom": 23, "magnetic_order": "ferromagnetic", "kind_of_order_is_decided_in_this_method": false}, "notes_on_the_results": {"notes": ["By Löwdin's projections, Al1's p orbital along the axis of Vzz holds 0.75 electrons, and the two across it 0.91 each on average; Al2's p orbital along the axis of Vzz holds 0.87 electrons, and the two across it 0.87 each on average. These counts move charge from anions to cations, so they compare only between sites with like neighbours, and to about 0.03 electron. In our tests an imbalance of under 0.2 electron followed the gradient poorly.", "At Zr1 and Zr2, a coarser mesh of k-points may change the gradient by up to a quarter, or by 0.04 × 10²¹ V/m² where it is small.", "The remaining notes are on the crystal's structure and ground state.", "Learned potentials relaxed some other structures of this formula and put them higher, and DFT didn't calculate them, so one may still be lower.", "The magnetic order is undecided, since the lowest states are too close to rank with confidence."]}, "run_times": {"this_property": ["r²SCAN single point with electric field gradients, 2 runs (16 atoms, spin-polarised): 28 s (320 k-points) and 38 s (648 k-points) on 16 vCPUs (AMD EPYC).", "r²SCAN single point (16 atoms, 320 k-points, spin-polarised): 33 s on 16 vCPUs (AMD EPYC).", "Together these used 26 vCPU-minutes."]}}